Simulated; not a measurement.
{"formula": "YAgBi2S5", "space_group": "Cmc2_1", "property": "spin–orbit splittings at the band edges", "method": {"name": "r²SCAN with spin–orbit coupling", "program": "dft", "known_error": "In our tests on 11 semiconductors with no atom heavier than tellurium, r²SCAN's split-off energies were typically 5% under the measured ones (in Carrier and Wei, arXiv:cond-mat/0403409), while its gaps are usually too narrow, and its spin splittings have had only one test against measurement (Sakano et al., arXiv:1205.3005)."}, "notes": ["The bands, and so the gap, were made self-consistent with spin–orbit coupling, with no atom moved.", "Coordinates of k are in the reciprocal axes of the conventional cell.", "The remaining notes are on the crystal's structure and ground state.", "The ground state's two gaps alone don't show whether spin–orbit coupling has inverted the bands.", "r²SCAN+rVV10 puts Cu's and Ag's filled d levels too high, so such a compound's gap is typically 0.6 to 1.1 eV too narrow, and can close.", "With spin–orbit coupling a gap in r²SCAN+rVV10 is usually too narrow, unless the bands are inverted, so it needn't be nearer the real one than the gap without."], "caution": "Some of these results are doubtful; see the notes after them.", "values": {"r²SCAN_gap_without_the_coupling_eV": 0.99, "r²SCAN_gap_with_the_coupling_eV": 0.67, "valence_top_at": "near k = (0, 0.04, 0)", "conduction_bottom_at": "near k = (0, 0.04, 0)", "valence_spin_splitting_meV": 0, "valence_spin_splitting_coefficient_α_eV_Å": "under 0.05", "conduction_spin_splitting_meV": 8, "conduction_spin_splitting_coefficient_α_eV_Å": 0.26}, "structure": {"cell": {"a": 4.001, "b": 17.246, "c": 12.739}, "sites": [["Ag", "4a", 0, 0.0488, 0], ["Y", "4a", 0, 0.2949, 0.4636], ["Bi", "4a", 0, 0.3635, 0.7813], ["Bi", "4a", 0, 0.3932, 0.1983], ["S", "4a", 0, -0.0064, 0.1751], ["S", "4a", 0, 0.1368, 0.4231], ["S", "4a", 0, 0.1953, 0.1046], ["S", "4a", 0, 0.2141, 0.8092], ["S", "4a", 0, 0.4433, 0.3885]], "relaxed_in": "r²SCAN+rVV10", "starting_structure": "a calculated one from the Alexandria database"}, "ground_state": {"method": "r²SCAN+rVV10", "program": "dft", "energy_above_hull_meV_per_atom": 62, "magnetic_order": "none"}, "notes_on_the_results": {"notes": ["In so narrow a gap the coupling may have inverted the bands, which this calculation doesn't check.", "r²SCAN's gap with the coupling, 0.67 eV, is well under HSE06's with spin–orbit coupling, 1.17, which can make the spin splittings many times too large.", "Without the coupling, neither edge is a threefold level that lies clear of the other bands, so no split-off energy is given.", "Spins at the valence edge: the band's two branches lie within 1 meV of each other. Near Γ they have no splitting that is linear in k, or one with a coefficient under 0.05 eV Å. The fit gives about 0.032, which is too small to be resolved here.", "Spins at the conduction edge: the band's two branches lie 7.9 meV apart. The edge lies 0.015 Å⁻¹ from Γ, where time reversal makes them meet, and 2.0 meV lower than the band there. Near Γ they part by 2αk, with a linear coefficient α of 0.26 eV Å along [0 1 0], 0.09 along [1 0 0], and next to nothing at right angles to both. The spins keep mostly to one axis, along [1 0 0]. Their component along it makes up 95% of their squared length, with each direction of k weighted by its splitting squared. But the spin–orbit field that splits the branches keeps less to one axis than the spins do, since they follow it more fully along some axes than along others. The field's share, which is the largest α² over the sum of α² along α's three principal axes, is 89%, and counts as the overall share. Rashba's pattern makes up 72% of the spins' squared length, with the same weights.", "The remaining notes are on the crystal's structure and ground state.", "The crystal's relaxation moved far from the starting structure."]}, "run_times": {"this_property": ["r²SCAN single point, 2 runs (18 atoms): 18 s (24 k-points) and 38 s (120 k-points) on 4 vCPUs (AMD EPYC).", "r²SCAN single point with band energies (18 atoms, 81 k-points, bands at 84 k-points): 27 s on 16 vCPUs (AMD EPYC).", "r²SCAN single point with band energies (18 atoms, 81 k-points, bands at 4 k-points): 34 s on 4 vCPUs (AMD EPYC).", "r²SCAN+SOC single point with band energies (18 atoms, 40 k-points, with a search for the band edges over many further k-points): 98 s on 16 vCPUs (AMD EPYC).", "Together these used 39 vCPU-minutes."]}}